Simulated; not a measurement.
{"material": "AlN with In on 16.7% of the cation sites, as a (0001) film at -3% biaxial strain", "series": ["AlN with 8 X on cation sites, in a cell of 48 formula units, as a film at -3% strain: the element X changes", "AlN with n In on cation sites, in a cell of 48 formula units, as a film at -3% strain: the number n changes", "AlN with 8 In on cation sites, in a cell of 48 formula units, as a film: the strain changes"], "method": "Plane-wave PAW DFT in our DFT code, with static nuclei, in a neutral periodic cell of 48 formula units, Al40In8N48. Structures were searched with the learned potential PET-MAD, which also proposed the steps, and relaxed on r²SCAN+rVV10's forces at the k-point (¼, ¼, ¼). Values in r²SCAN, PBEsol and LDA are each relaxed again in that functional, on its own lattice, and HSE06's are single points on the r²SCAN+rVV10 structures. Energies, gaps and charges are taken on four k-points that include Γ, after a search for lower electronic states, which also tries spin in the main method, and in the others if the gap is narrow. A gap is between the last filled and the first empty level there, a defect's included. The smooth cutoff is centred at 570 eV, or 510 eV in HSE06. The film is a bulk cell with no surfaces, whose plane is held at this strain from the same composition's stress-free wurtzite phase (positive is tensile). Its height is free. The cations are in one fixed quasi-random arrangement. Coordinations are Hoppe's effective ones, with their weighted bond lengths. The layered structure is the wurtzite's own cell, relaxed with each column's mean buckling held at zero, so it needn't be a minimum. Two cells' levels are lined up by the mean electrostatic potential at their N atoms. There is no vibrational, surface or interface energy.", "known_errors": ["The checks against measurements give mean differences, for r²SCAN+rVV10 unless another method is named. Our marks were set beforehand. A value's is in brackets, and changes between compositions or stresses have to be within 50% of their size, with 80% going the right way.", "The lattice constant a, against AlScN and GaScN films: 0.8% off on 13 values (mark 1%); the changes are 31% off; 9 of 9 go the right way. This met our marks.", "The ratio c/a, against AlScN, AlBN, GaScN and ZnMgO films: 0.9% off on 20 values (mark 1.5%); the changes are 33% off; 12 of 12 go the right way. This met our marks.", "The HSE06 gap, against AlScN, AlBN, AlYN and ZnMgO films: 12% off on 13 values (mark 10%); the changes are 39% off; 7 of 8 go the right way. This missed our marks.", "The dopant's share past which rock salt is lower than wurtzite, against where it first appears in films: 33% off on 4 values (mark 25%). This missed our marks. It's 49% against 35 to 40% in AlScN, 37% against 58% in ZnMgO, and 19% against 30% in AlCrN.", "Other dopants weren't checked, nor the effects of vacancies or strain.", "VASP's r²SCAN+rVV10 differs by 1% on 7 energies (of 339 meV per formula unit on average).", "In undoped crystals, on 33 energies (of 350 meV per formula unit on average), the differences from the RPA are 3% for r²SCAN+rVV10, 5% for r²SCAN, 9% for PBEsol, 6% for LDA and 4% for HSE06.", "A doped cell's stress-free phases are searched twice, the second time harder. So a lower form may remain.", "Another quasi-random arrangement of the dopants changed 36 energies between phases by 5% on average, and 27 meV per formula unit at most."], "energy_over_the_wurtzite_phase_meV_per_formula_unit": {"layered hexagonal (held flat)": {"r²SCAN+rVV10": 723.3, "r²SCAN": 706.0, "PBEsol": 689.8, "LDA": 716.7, "HSE06": 710.5, "methods_agree_on_the_sign": "yes"}}, "lowest_of_these": {"r²SCAN+rVV10": "wurtzite", "r²SCAN": "wurtzite", "PBEsol": "wurtzite", "LDA": "wurtzite", "HSE06": "wurtzite"}, "changes": {"from": "AlN with In on 16.7% of the cation sites, as a (0001) film at 0% biaxial strain", "the layered hexagonal (held flat) phase's energy over the wurtzite phase's, in meV per formula unit": {"r²SCAN+rVV10": 214.4, "r²SCAN": 196.2, "PBEsol": 215.8, "LDA": 227.1, "HSE06": 206.8, "methods_agree_on_the_sign": "yes"}, "the wurtzite phase's gap, in eV": {"r²SCAN+rVV10": 0.05, "r²SCAN": 0.07, "PBEsol": 0.04, "LDA": 0.04, "HSE06": 0.08, "methods_agree_on_the_sign": "yes"}, "the wurtzite phase's last filled and first empty levels, in eV": {"HSE06": [0.05, 0.14]}}, "phases": {"wurtzite": {"search": "PET-MAD relaxed 17 starts, of which 17 kept this phase, and r²SCAN+rVV10 refined 1.", "r²SCAN+rVV10": {"a_A": 3.077, "c_A": 5.188, "c_over_a": 1.686, "mean_u": 0.372, "least_and_most_buckling_of_a_column_A": [0.47, 0.75], "volume_per_cation_site_A3": 21.27, "by_element": {"Al": {"coordination": 4.0, "bond_A": 1.872, "bader_charge_e": 2.5}, "In": {"coordination": 4.0, "bond_A": 2.087, "bader_charge_e": 1.55}, "N": {"coordination": 3.8, "bond_A": 1.889, "bader_charge_e": -2.34}}, "mean_stress_in_the_plane_GPa": -14.7}, "r²SCAN": {"a_A": 3.081, "c_A": 5.194}, "PBEsol": {"a_A": 3.083, "c_A": 5.202}, "LDA": {"a_A": 3.059, "c_A": 5.163}, "gap_eV": {"r²SCAN+rVV10": 3.47, "r²SCAN": 3.49, "PBEsol": 2.88, "LDA": 3.09, "HSE06": 4.28}}, "layered hexagonal (held flat)": {"r²SCAN+rVV10": {"a_A": 3.077, "c_A": 5.451, "c_over_a": 1.771, "mean_u": 0.5, "least_and_most_buckling_of_a_column_A": [0.0, 0.0], "volume_per_cation_site_A3": 22.34, "by_element": {"Al": {"coordination": 3.4, "bond_A": 1.802, "bader_charge_e": 2.5}, "In": {"coordination": 3.2, "bond_A": 2.027, "bader_charge_e": 1.58}, "N": {"coordination": 3.2, "bond_A": 1.82, "bader_charge_e": -2.34}}, "mean_stress_in_the_plane_GPa": -27.0}, "r²SCAN": {"a_A": 3.081, "c_A": 5.571}, "PBEsol": {"a_A": 3.083, "c_A": 5.488}, "LDA": {"a_A": 3.059, "c_A": 5.42}, "gap_eV": {"r²SCAN+rVV10": 2.39, "r²SCAN": 2.28, "PBEsol": 1.76, "LDA": 1.91, "HSE06": 3.13}, "last_filled_and_first_empty_levels'_shifts_from_the_wurtzite_phase_eV": {"HSE06": [0.4, -0.75]}}}, "r²SCAN+rVV10_structure_of_the_wurtzite_phase": {"cell_A": [[9.231, 0.0, 0.0], [0.0, 10.659, 0.0], [0.0, 0.0, 10.375]], "fractional_positions": {"Al": "0.0015 0.0005 0.9979; 0.1642 0.2479 0.9982; 0.9991 0.1633 0.2465; 0.1622 0.4112 0.2457; 0.9957 0.0004 0.4977; 0.1601 0.2502 0.4968; 0.9985 0.1661 0.7479; 0.1591 0.4104 0.7539; 0.0030 0.5017 0.9948; 0.1613 0.7525 0.0015; 0.0020 0.6710 0.2472; 0.1623 0.9218 0.2442; 0.9981 0.5011 0.5046; 0.1567 0.7550 0.4990; 0.9976 0.6671 0.7489; 0.1586 0.9202 0.7536; 0.3302 0.9994 0.9983; 0.4996 0.2492 0.0039; 0.3305 0.1695 0.2444; 0.5029 0.4071 0.2458; 0.5042 0.2470 0.4933; 0.3303 0.1644 0.7521; 0.3288 0.4945 0.0079; 0.5002 0.7503 0.9977; 0.4994 0.9236 0.2515; 0.5066 0.7548 0.5075; 0.5027 0.9202 0.7510; 0.8341 0.2517 0.9934; 0.6693 0.1642 0.2535; 0.6725 0.9986 0.4984; 0.8343 0.2476 0.5042; 0.6683 0.1640 0.7439; 0.8376 0.4172 0.7498; 0.6677 0.5012 0.9973; 0.8391 0.7489 0.9942; 0.8397 0.9177 0.2524; 0.6713 0.4991 0.5078; 0.8365 0.7496 0.5045; 0.6732 0.6708 0.7504; 0.8373 0.9163 0.7445", "In": "0.3305 0.0019 0.5019; 0.5042 0.4070 0.7576; 0.3315 0.6689 0.2491; 0.3321 0.4954 0.4953; 0.3289 0.6732 0.7572; 0.6691 0.0005 0.0032; 0.8384 0.4141 0.2543; 0.6694 0.6714 0.2553", "N": "0.9986 0.0024 0.1817; 0.1617 0.2473 0.1817; 0.9965 0.1648 0.4336; 0.1439 0.4096 0.4264; 0.9989 0.0038 0.6820; 0.1647 0.2470 0.6842; 0.9994 0.1658 0.9322; 0.1654 0.4129 0.9371; 0.0160 0.5106 0.1763; 0.1516 0.7621 0.1801; 0.9976 0.6639 0.4339; 0.1482 0.9133 0.4252; 0.0020 0.5007 0.6886; 0.1466 0.7623 0.6803; 0.0029 0.6653 0.9312; 0.1651 0.9171 0.9370; 0.3317 0.0031 0.1864; 0.5033 0.2415 0.1866; 0.3307 0.1854 0.4260; 0.5221 0.4098 0.4292; 0.3296 0.9973 0.7047; 0.4978 0.2284 0.6742; 0.3334 0.1677 0.9379; 0.4979 0.4165 0.9576; 0.3330 0.4806 0.1902; 0.5020 0.7711 0.1733; 0.3333 0.6870 0.4534; 0.5155 0.9120 0.4321; 0.3172 0.4904 0.6944; 0.5159 0.7591 0.6868; 0.3298 0.6633 0.9620; 0.4856 0.9106 0.9297; 0.6707 0.9992 0.2056; 0.8329 0.2336 0.1760; 0.6715 0.1647 0.4374; 0.8344 0.4147 0.4572; 0.6704 0.9987 0.6854; 0.8336 0.2505 0.6877; 0.6645 0.1830 0.9251; 0.8356 0.4190 0.9355; 0.6543 0.4940 0.1748; 0.8491 0.7595 0.1765; 0.6686 0.6650 0.4572; 0.8351 0.9129 0.4376; 0.6807 0.5074 0.6880; 0.8364 0.7512 0.6865; 0.6681 0.6680 0.9354; 0.8499 0.9099 0.9257"}}, "run_times": ["one phase's search with PET-MAD, and its r²SCAN+rVV10 relaxations in our DFT code (96 atoms): 136 s on 4 vCPUs (AMD EPYC).", "one phase's search with PET-MAD, and its r²SCAN+rVV10 relaxations in our DFT code (96 atoms): 100 s on 8 vCPUs (AMD EPYC).", "one phase's r²SCAN+rVV10 relaxations in our DFT code as a clamped film, with starts and steps from PET-MAD (96 atoms): 108 s on 8 vCPUs (AMD EPYC).", "one route's r²SCAN+rVV10 relaxations and elastic bands in our DFT code, with starts and steps from PET-MAD (96 atoms): 1,474 s on 8 vCPUs (AMD EPYC).", "r²SCAN+rVV10 single points in our DFT code, with a search for lower electronic states and Bader charges (96 atoms): 711 s on 8 vCPUs (Intel Xeon).", "the phases, bands and saddle relaxed again in r²SCAN, in our DFT code, with steps from PET-MAD (96 atoms): 570 s on 8 vCPUs (Intel Xeon).", "r²SCAN single points in our DFT code, with a search for lower electronic states (96 atoms): 63 s on 8 vCPUs (Intel Xeon).", "the phases, bands and saddle relaxed again in PBEsol, in our DFT code, with steps from PET-MAD (96 atoms): 956 s on 8 vCPUs (Intel Xeon).", "PBEsol single points in our DFT code, with a search for lower electronic states (96 atoms): 123 s on 8 vCPUs (Intel Xeon).", "the phases, bands and saddle relaxed again in LDA, in our DFT code, with steps from PET-MAD (96 atoms): 428 s on 8 vCPUs (AMD EPYC).", "LDA single points in our DFT code, with a search for lower electronic states (96 atoms): 53 s on 8 vCPUs (Intel Xeon).", "HSE06 single points in our DFT code, with a search for lower electronic states (96 atoms): 810 s on 16 vCPUs (AMD EPYC)."]}